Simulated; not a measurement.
{"material": "amorphous Ge₂₁Se₇₉", "family": "chalcogenide glasses", "design": {"Ge": 21, "As": 0, "Sb": 0, "Si": 0, "Ga": 0, "chalcogens": {"Se": 100}}, "nominal_atomic_percent": {"Ge": 21, "Se": 79.0}, "method": "A learned potential (a NEP fitted to r²SCAN-D3) cooled 16 melts of about 400 atoms from 1400 K at 0.5 K/ps in LAMMPS. The melts were cooled under 0.1 GPa, which was then released. The densities and neighbours are the potential's, at 300 K, over the 16 that stayed amorphous. The mean coordination counts an atom's neighbours, which lie within 1.18 times the sum of the covalent radii. The neighbours are counted in the same way. The rest are means over small cells, which the potential quenched faster. r²SCAN-D3 in the DFT code relaxed the atoms without spin, in a cell whose volume the potential had set, and HSE06 was run on the result. A gap lies between a cell's highest filled and lowest empty levels at Γ. The gap without tail states leaves about four orbitals per hundred atoms out of each band. The formation energy is from the elements' crystals, with no correction. The quench is many orders of magnitude faster than any real melt's, and the glass has no hydrogen or pores, so a deposited film may be denser or lighter. This composition may crystallise or unmix when it is really melted. In tests r²SCAN-D3 lowered the potential's resting cells by 20 to 75 meV/atom, so the potential's structures are approximate.", "check_against_measurements": {"summary": "This method's density was compared with 44 bulk chalcogenide glasses. It was 5% low on average and 12% low at worst, and a change between any two was off by 4.4% (root mean square). Between like glasses of one series it did no better than keeping the volume of an atom constant. The error follows the composition, for a reason that is unchecked. Ge–As–Se glasses with at most 25% Ge and at least 60% Se were 6 to 10% too light and GeS₂ 12%, while selenides with 33 to 40% Ge were within 2%, glasses with Ga within about 3%, and tellurides 0 to 5% too light. The number density is the same quantity over the known mean mass, so it has the same errors. No deposited film was compared, and nor was any gap, formation energy or coordination number.", "properties": {"density": {"bar": "met", "least_change_taken_as_resolved": "13%"}, "number density": {"bar": "met", "least_change_taken_as_resolved": "13%"}}}, "density_g_per_cm3": {"mean": 3.948, "standard_error": 0.013}, "atoms_per_nm3": {"mean": 30.62, "standard_error": 0.097}, "mean_coordination": {"mean": 2.423, "standard_error": 0.001}, "formation_energy_ev_per_atom": {"mean": -0.098, "standard_error": 0.002}, "r2scan_gap_ev": {"mean": 1.109, "standard_error": 0.173}, "r2scan_gap_without_tail_states_ev": {"mean": 1.781, "standard_error": 0.045}, "hse06_gap_ev": {"mean": 1.593, "standard_error": 0.235}, "hse06_gap_without_tail_states_ev": {"mean": 2.394, "standard_error": 0.053}, "each_glass_density_g_per_cm3": [3.964, 3.969, 3.98, 3.928, 3.853, 3.952, 3.945, 3.821, 3.957, 3.977, 3.918, 4.001, 3.932, 3.981, 3.98, 4.006], "neighbours": {"Ge": {"Ge": {"number": 0.001, "distance_angstrom": 2.621}, "Se": {"number": 3.999, "distance_angstrom": 2.391}}, "Se": {"Ge": {"number": 1.063, "distance_angstrom": 2.391}, "Se": {"number": 0.941, "distance_angstrom": 2.368}}}, "small_cells": {"asked": 6, "relaxed": 6, "with_hse06": 6, "whose_relaxation_ended_early": 0, "with_crystalline_order": 0}, "run_times": ["a learned potential's quench at 0.5 K/ps in LAMMPS, 4 melts to a run, 4 runs (400 atoms): 3,843 to 6,762 s each on 4 vCPUs (AMD EPYC, Intel Xeon).", "a learned potential's quench of 6 small cells in LAMMPS (81 atoms): 235 s on 4 vCPUs (AMD EPYC).", "r²SCAN-D3 relaxation, 6 runs (81 atoms): 232 to 844 s each on 16 vCPUs (AMD EPYC, Intel Xeon).", "r²SCAN-D3 single point, 6 runs (81 atoms): 10 to 32 s each on 16 vCPUs (AMD EPYC, Intel Xeon).", "HSE06 single point, 6 runs (81 atoms): 27 to 112 s each on 16 vCPUs (AMD EPYC, Intel Xeon)."]}